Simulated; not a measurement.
{"formula": "W2Rh3Ir3", "space_group": "Amm2", "property": "optical response and colour of a metal", "method": {"name": "r²SCAN", "program": "dft", "known_error": "In our tests on 21 metals, its reflectance near 633 nm missed the measured one by 4 percentage points in the median, but by 19 to 28 in copper, TiN and AuAl₂, and in an earlier test by 38 in VN."}, "notes": ["The spectrum is that of independent particles, without local fields or spin–orbit coupling. The free electrons' damping isn't calculated, but taken as 0.1 eV. The transitions between bands are smeared by 0.1 eV, and their lifetimes, which would smooth peaks and dips, are left out.", "A reflectance is a flat surface's at normal incidence, and the colour is that of its mirror reflection in daylight. They and ε are means over polarisations. The film is free-standing and has that mean ε, and the sunlight is AM1.5G. The sphere is far smaller than the wavelength, and a value for a range is a mean over photon energy.", "The lowest plasmon is taken as the first energy at which ε₁ rises through zero with an ε₂ under 2, or under 5 if that zero is sharp."], "values": {"unscreened_plasma_energy_of_free_electrons_eV": 4.34, "least_unscreened_plasma_energy_over_polarisations_eV": 4.24, "polarisation_of_plasmon_and_onset": "none, as they are those of the mean ε", "lowest_plasmon_eV": null, "interband_onset_eV": null, "reflectance_percent": {"450 nm": 63, "550 nm": 62, "633 nm": 59, "650 nm": 59}, "permittivity_at_633_nm": {"ε1": 21, "ε2": 38}, "interband_ε2": {"0.5 eV": 62, "0.75 eV": 47, "1 eV": 35, "1.25 eV": 33, "1.5 eV": 30, "2 eV": 39, "3 eV": 39, "5 eV": 12}, "colour_CIELAB": {"L*": 83, "a*": -1, "b*": -1, "C*": 2}, "sunlight_absorbed_by_an_opaque_piece_percent": 38, "daylight_through_a_10_nm_film_percent": 9, "width_of_hyperbolic_range_eV": 0.0, "absorption_of_a_small_sphere_in_water_um2_per_um3": {"400 to 700 nm": 5.7, "700 to 1350 nm": 3.1}, "mean_interband_ε2_from_800_to_2500_nm": 39}, "structure": {"cell": {"a": 4.371, "b": 5.487, "c": 9.501}, "sites": [["W", "2a", 0, 0, 0], ["W", "2b", 0.5, 0, 0.333], ["Rh", "2a", 0, 0, 0.4981], ["Rh", "4e", 0.5, 0.2493, 0.0816], ["Ir", "2b", 0.5, 0, 0.8312], ["Ir", "4d", 0, 0.2489, 0.7484]], "relaxed_in": "r²SCAN", "starting_structure": "a calculated one from the Open Quantum Materials Database"}, "ground_state": {"method": "r²SCAN", "program": "dft", "energy_above_hull_meV_per_atom": 0, "magnetic_order": "none"}, "notes_on_the_results": {"notes": ["The free electrons' plasma energy is 4.34 eV (4.2 along a, 4.4 along b and 4.4 along c). The mean ε₁ first rises through zero at 0.91 eV, but with an ε₂ of 43 that is too damped to count as a plasmon. The mean ε has no plasmon up to 24 eV.", "Up to 8 eV, the mean ε₂ of the transitions between bands has a local peak of 44 at 2.2 eV. It is already over 1 at 0.3 eV, the lowest energy that is looked at, so no onset is given.", "At 633 nm, depending on the polarisation, it reflects 62% along a, 58% along b and 58% along c, a contrast of 4 points.", "The absorption of a small sphere of it in water has no strong, clear peak between 0.5 and 5 eV, but rises to 36 μm² per μm³ by 5 eV. The sphere's plasmon needs ε₁ near −3.5 and a small ε₂.", "From 2.54 eV to 3.18 eV, ε₁ is negative for one polarisation and positive for another, and that is the widest of several such stretches. But to count as hyperbolic it has to be larger in size than ε₂ in both, and no such range is 0.05 eV wide. Within that stretch it comes nearest at 2.87 eV, where ε is −7.5 + 39i along a, 7.3 + 40i along b and 7.9 + 41i along c."]}, "run_times": {"this_property": ["r²SCAN single point with independent-particle optics (8 atoms, 480 k-points, 120-point k-mesh for the optics, 143 bands, k·p interpolation between the k-points): 98 s on 4 vCPUs (AMD EPYC)."]}}